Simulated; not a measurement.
{"title": "A matched pair for the selective deposition of HfO₂: HfI₄, with Hacac as the inhibitor, on Cu(111) and on SiO₂", "precursor": "HfI₄ [hafnium tetraiodide]", "inhibitor": "Hacac [acetylacetone (enol)]", "co-reactant": "H₂O [water]", "series": ["Selective deposition: each precursor, after Hacac [acetylacetone (enol)], on two surfaces. The first is bare Cu(111), and the second is amorphous SiO₂ with 4.1 OH per nm²", "Selective deposition: HfI₄ [hafnium tetraiodide], after each inhibitor, on two surfaces. The first is bare Cu(111), and the second is amorphous SiO₂ with 4.1 OH per nm²"], "method": "Plane-wave PAW DFT, on periodic slabs. Learned potentials quenched any glass and proposed the poses and paths, and r²SCAN+rVV10 refined the lowest, so it gives the structures, bond lengths and charges. The other functionals' energies are single points on those structures, with hybrids only where the slab has a gap. A lower pose or path may exist, and only a few sorts of first reaction were searched. On a layer those were up to three sorts at what is left of the surface, and one attack on the inhibitor.", "known_errors": "Such calculations failed our test of whether they predict a measured selectivity. A kinetic rule, which we fixed beforehand, turned their energies into a call of growth on one surface, on the other, or with no selectivity. It was right for 22 of 50 published cases (44%), where always saying “no selectivity” is right for 25. Of the 25 selective cases it got 6 and had 3 backwards, and it called 9 of the other 25 selective. Where all the functionals agreed it was right for 19 of 38. On 24 further cases it got 11, as does that same guess. This tests the slabs, the energies and that rule together, and says nothing of any one energy's accuracy. The simpler comparisons of rates that are given here weren't tested themselves, and neither they nor the methods' agreement should be read as a forecast of whether or where a film grows. Each surface is one small, ideal patch, which is taken to stay as it is. A rate is that of the most reactive site that was found, however scarce, so a face with few such sites can seem as reactive as one with many. Steps, grain boundaries, dirt, later reactions, the precursor's decomposition in the gas and the growth of nuclei are left out, so a ratio of first steps' rates isn't a film's selectivity. This method's transition states missed our check against measurements: r²SCAN+rVV10 put 18 of 19, mostly of small molecules on silicon and metals, lower against the gas than experiments do, and was off by 0.38 eV on average (76% of their mean size, or 3.7 decades in a rate at 250 °C), and rev-vdW-DF2 by 0.30 eV (59%). A second check judged r²SCAN+rVV10's mean errors by pass marks that we fixed beforehand. Its measurements are mostly of small molecules, and its desorptions mostly of weakly bound ones, near 200 K. The 55 free-energy barriers to desorption from metals were 22% off, mostly too high, which passes, but is no better than guessing one value for all (rev-vdW-DF2 was 30% off, mostly too low, and misses). Without Au and Ag r²SCAN+rVV10's error is 32%, which would miss. The 31 on bare oxides and graphite were 18% off, which passes (rev-vdW-DF2 was 29% off, and misses). The 20 prefactors of desorption were 1.5 decades off, mostly too high, which only just passes, but is no better than guessing one value for all. The 16 free-energy barriers to a first reaction on metals were 26% off, mostly too low, which misses (rev-vdW-DF2 was 26% off, mostly too low, and misses). The 14 free-energy barriers to a layer's decomposition on metals were 51% off, mostly too high, which misses, and is no better than guessing one value for all (rev-vdW-DF2 was 50% off, and misses). The worst was four times too high, in a perfect layer that left its fragments no free site, and 3 more layers gave no value. The 10 chances that a precursor reacts at a collision were 4.2 decades off, too high in 8, which misses, and is no better than guessing one value for all (rev-vdW-DF2 was 4.0 decades off, too high in 8, and misses). About half of those references are our estimates from the dose that saturates a face, whereas the calculation is for its best site. The 12 chances that H₂ or CH₄ reacts at a collision with a metal were 1.6 decades off, too high in 12, which passes (rev-vdW-DF2 was 1.0 decades off, too high in 10, and passes). The 43 full layers' densities were 27% off, which misses. On metals the outcome was right for 42 of 43 molecules that react on heating, and 18 of 27 that leave whole, which misses. Another 5 of its slowest cases hadn't ended. No rate was checked for a precursor of Mo, Ru or Hf, on a native oxide, or for any precursor on a layer. The SiO₂ slab isn't in its lowest form. The values here count from the slab as it was prepared, unless they say otherwise.", "definitions": "Energies are electronic ones, in eV, with no zero-point term. A binding energy, a top and a reaction energy count from the surface and the molecule apart, and are negative where they lie lower. A reaction's top is its highest saddle, or what stands in for one, and its products may lie higher still. Its barrier is that top above the whole molecule's bound state, as it's given. No barrier was searched between that state and the gas or a path's start, so the desorption barrier is taken as the binding's size. A reaction's values are those of the site where its path was followed, and its product may lie lower at another. A table of the fastest reaction's rates takes each method's own fastest at each temperature. But on a layer each reaction's way in from the gas was followed too, and gives the top where it's the harder step. A layer's loss counts from the intact layer, with any co-reactant apart. It's that of one of the better-held molecules, so a weaker one may go sooner, and the last ones later. A method that has no value for it is given r²SCAN+rVV10's in the fates. Those and the uptakes are a freshly dosed layer's, before any co-reactant. A star marks what is bound to the surface, and ·H a molecule or ligand that has taken up a hydrogen.", "rates": {"about": "Rates are by transition-state theory, from each named method's energies on r²SCAN+rVV10's structures, with a value for each temperature. The spread is the range of the methods' logarithms. rev-vdW-DF2 and optB88-vdW are close kin, so their agreement shows little. Gases are ideal, with their translation, rigid rotation, symmetry number and spin. Calculated vibrations are r²SCAN+rVV10's harmonic ones, of the whole molecule and of the surface's light atoms that it engages. A small imaginary one counts as real, and any under 50 cm⁻¹ is raised to that. Vibrations from the clean face are r²SCAN+rVV10's harmonic ones for the same sort of state without the inhibitor, so they leave out any entropy that crowding takes. Estimated vibrations come from a rule of ours, which turns a gas's rigid motions into soft vibrations and is fitted to calculated ones, so their prefactors are only typical ones. On 919 calculated states, most of them outside that fit, it misses the free energy's thermal part by 12% on average (about 13-fold in a rate at 280 °C), and by far more with bulky ligands, so it's shifted to match a like calculated state where there is one. Every site is taken to cover 0.2 nm², to match the calculated one, to ignore its neighbours and to trap each molecule that strikes it while it's empty. Desorption follows from that by detailed balance. “At once” marks a constant over kT/h, about 10¹³ s⁻¹, where this theory fails and no spread is given. A reaction's rate is how fast an unreacted site is converted for good, if that were its only reaction. A product can fall back until its by-product leaves, or until a further step uses it up, which is assumed to take a second. Only the time that a site spends unreacted is counted, unless a reaction's note says otherwise, so a rate can exceed that step's. A layer's group that leaves as a molecule counts as lost only once it's in the gas. An H atom that splits off an arriving molecule on a metal is assumed not to return. The rate includes the wait for a molecule, so it can't exceed the collisions, and methods that all reach that limit may still differ on the barrier. Tunnelling, other conformers and a weakly bound molecule's free gliding are left out, so the spread isn't the whole error. These are single steps on an ideal face, and not rates of growth.", "celsius": [150, 250, 350], "pressures_Pa": {"precursor": 10, "inhibitor": 100, "co-reactant": 100}}, "surfaces": {"Cu(111)": {"is": "bare Cu(111)", "work_function_eV": {"r²SCAN+rVV10": 4.93}}, "SiO₂": {"is": "amorphous SiO₂ with 4.1 OH per nm²", "note": "This is one patch of 1.5 nm² of one glass, whose sites differ from each other and from other patches'. It has strained small rings, and hollows about 5 Å deep.", "its_form_here": "These are the values of another form of the surface, 0.02 eV below the prepared one in r²SCAN+rVV10, to which it relaxed once a molecule was taken off.", "slab's_band_edges_from_the_vacuum_eV": {"r²SCAN+rVV10": {"highest_filled": -7.92, "lowest_empty": -1.74}, "HSE06-D3(BJ)": {"highest_filled": -8.86, "lowest_empty": -1.55}}}}, "precursor_on_the_clean_surfaces": {"Cu(111)": {"cell": "0.88 nm², 64 atoms before the gas, 4×4 k-points and 510 eV", "whole_molecule": {"held_by": "7 bonds between its Hf and the face's Cu and 8 bonds between its I and the face's Cu", "shortest_distances_Å": {"its Hf to the face's Cu": 2.39, "its I to the face's Cu": 2.74}, "its_most_stretched_bond": "Hf–I, by 10%", "bader_charge_of_the_bound_molecule_e": -0.05, "binding_energy_eV": {"r²SCAN+rVV10": -2.83, "rev-vdW-DF2": -2.14, "optB88-vdW": -2.1, "spread": "0.73 eV (26%)"}, "vibrations": "calculated", "desorption": {"log10_prefactor_per_second_at_250_C": 17.4, "log10_rate_constant_per_second": {"r²SCAN+rVV10": [-15.0, -8.8, -4.6], "rev-vdW-DF2": [-6.8, -2.1, 1.0], "optB88-vdW": [-6.3, -1.8, 1.3], "spread": [8.7, 7.0, 5.9]}}}, "fastest_reaction_by_r²SCAN+rVV10_at_250_C": {"equation": "HfI₄ → HfI₃* + I*", "doubts": ["Some of these results are doubtful; see the notes after them."], "sort": "scission of its Hf–I bond", "lengths_at_its_top_Å": {"Hf–I, parting": 3.89}, "bader_charge_of_the_gas's_atoms_at_its_end_e": 0.03, "reaction_energy_eV": {"r²SCAN+rVV10": -2.74, "rev-vdW-DF2": -2.12, "optB88-vdW": -2.14, "spread": "0.62 eV (23%)"}, "vibrations": "calculated", "log10_prefactor_per_second_at_250_C": 12.3, "notes_on_the_results": {"doubts": ["By r²SCAN+rVV10 at 250 °C its product mostly falls back, so its rate rests on the assumed further step, and would be higher if that is quicker, as when its parts move apart on the metal or one of them desorbs."]}}}, "SiO₂": {"whole_molecule": {"held_by": "2 bonds between its Hf and the face's O and 1 hydrogen bond between its I and the face's H", "shortest_distances_Å": {"its Hf to the face's O": 2.27, "its I to the face's H": 2.64}, "its_most_stretched_bond": "Hf–I, by 6%", "bader_charge_of_the_bound_molecule_e": -0.02, "binding_energy_eV": {"r²SCAN+rVV10": -1.35, "rev-vdW-DF2": -1.09, "optB88-vdW": -1.35, "HSE06-D3(BJ)": -1.64, "ωB97M-V": -1.52, "spread": "0.55 eV (41%)"}, "vibrations": "calculated", "desorption": {"log10_prefactor_per_second_at_250_C": 18.6, "log10_rate_constant_per_second": {"r²SCAN+rVV10": [3.4, 6.3, 8.3], "rev-vdW-DF2": [6.5, 8.8, 10.4], "optB88-vdW": [3.4, 6.3, 8.3], "HSE06-D3(BJ)": [0.0, 3.5, 5.9], "ωB97M-V": [1.4, 4.7, 6.9], "spread": [6.5, 5.3, 4.5]}}}, "fastest_reaction_by_r²SCAN+rVV10_at_250_C": {"equation": "O–H* + HfI₄ → O–HfI₃* + HI", "sort": "exchange of its I with the face's O–H", "lengths_at_its_top_Å": {"O–H, parting": 1.35, "H–I, forming": 1.8, "Hf–O, forming": 2.02}, "reaction_energy_with_the_by_product_in_the_gas_eV": {"r²SCAN+rVV10": -0.58, "rev-vdW-DF2": -0.41, "optB88-vdW": -0.64, "HSE06-D3(BJ)": -0.67, "ωB97M-V": -0.8, "spread": "0.39 eV (67%)"}, "the_same_with_the_product_settled_to_a_lower_form_which_the_rates_do_not_use_eV": {"r²SCAN+rVV10": -0.7, "rev-vdW-DF2": -0.58, "optB88-vdW": -0.75, "HSE06-D3(BJ)": -0.79, "ωB97M-V": -0.87, "spread": "0.29 eV (41%)"}, "desorption_barrier_of_the_by_product_eV": {"r²SCAN+rVV10": 0.32, "rev-vdW-DF2": 0.29, "optB88-vdW": 0.37, "HSE06-D3(BJ)": 0.41, "ωB97M-V": 0.3, "spread": "0.12 eV (38%)"}, "vibrations": "calculated", "log10_prefactor_per_second_at_250_C": 13.8}}}, "inhibitor_on_the_clean_surfaces": {"Cu(111)": {"cell": "0.88 nm², 64 atoms before the gas, 4×4 k-points and 540 eV", "whole_molecule": {"held_by": "no bond or hydrogen bond, going by distances", "shortest_distances_Å": {"its O to the face's Cu": 2.33}, "bader_charge_of_the_bound_molecule_e": -0.06, "binding_energy_eV": {"r²SCAN+rVV10": -0.81, "rev-vdW-DF2": -0.54, "optB88-vdW": -0.69, "spread": "0.27 eV (33%)"}, "vibrations": "calculated", "desorption": {"log10_prefactor_per_second_at_250_C": 16.5, "log10_rate_constant_per_second": {"r²SCAN+rVV10": [7.9, 9.5, 10.6], "rev-vdW-DF2": [11.1, 12.2, 12.8], "optB88-vdW": [9.3, 10.7, 11.6], "spread": [3.2, 2.7, 2.2]}}}, "fastest_reaction_by_r²SCAN+rVV10_at_250_C": {"equation": "Hacac → acac* + H*, by O–H scission", "doubts": ["Some of these results are doubtful; see the notes after them."], "sort": "scission of its O–H bond", "lengths_at_its_top_Å": {"O–H, parting": 1.39}, "bader_charge_of_the_gas's_atoms_at_its_end_e": -1.04, "vibrations": "calculated", "log10_prefactor_per_second_at_250_C": 12.7, "notes_on_the_results": {"doubts": ["By r²SCAN+rVV10 at 250 °C its H could return within a second, so its rate holds only if that H is carried off.", "Its reaction energy is that of a lower form of the product, to which no way was calculated."]}}, "other_reactions": [{"equation": "Hacac → C₅H₇O₂* + H*, by C–H scission"}]}, "SiO₂": {"whole_molecule": {"held_by": "1 hydrogen bond between its O and the face's H", "shortest_distances_Å": {"its O to the face's H": 1.67}, "bader_charge_of_the_bound_molecule_e": 0.05, "binding_energy_eV": {"r²SCAN+rVV10": -1.15, "rev-vdW-DF2": -1.07, "optB88-vdW": -1.32, "HSE06-D3(BJ)": -1.18, "ωB97M-V": -1.15, "spread": "0.25 eV (22%)"}, "vibrations": "calculated", "desorption": {"log10_prefactor_per_second_at_250_C": 18.1, "log10_rate_constant_per_second": {"r²SCAN+rVV10": [5.5, 7.9, 9.5], "rev-vdW-DF2": [6.5, 8.7, 10.2], "optB88-vdW": [3.5, 6.3, 8.2], "HSE06-D3(BJ)": [5.1, 7.6, 9.3], "ωB97M-V": [5.5, 7.9, 9.6], "spread": [3.0, 2.4, 2.0]}}}, "fastest_reaction_by_r²SCAN+rVV10_at_250_C": {"equation": "OH* + Hacac → acac* + H₂O", "doubts": ["Some of these results are doubtful; see the notes after them."], "sort": "condensation of its O–H with the face's O–H group", "lengths_at_its_top_Å": {"O–H, parting": 1.37, "Si–O, parting": 1.82, "H–O, forming": 1.07, "Si–O, forming": 1.77}, "desorption_barrier_of_the_by_product_eV": {"r²SCAN+rVV10": 0.53, "rev-vdW-DF2": 0.36, "optB88-vdW": 0.45, "HSE06-D3(BJ)": 0.33, "ωB97M-V": 0.49, "spread": "0.20 eV (38%)"}, "vibrations": "calculated", "log10_prefactor_per_second_at_250_C": 11.8, "notes_on_the_results": {"doubts": ["A stretch of its way has no located saddle, and a higher one may lie there."]}}, "other_reactions": [{"equation": "Hacac → acac* + H*, by O–H scission, opening one of the face's Si–O bonds", "notes_on_the_results": {"doubts": ["At 250 °C its product mostly falls back."]}}]}}, "inhibitor_layers": {"Cu(111)": {"form": "a layer of C₅H₇O₂ from Hacac, held by O–Cu bonds (Hacac → C₅H₇O₂* + ½ H₂)", "molecules_in_the_cell": 4, "molecules_per_nm2": 2.7, "height_Å": 4.5, "bonds_to_the_face": {"O–Cu": {"for_each_molecule": 3.8, "mean_Å": 2.13}}, "share_of_the_face_hidden_from_above": 0.86, "widest_opening_from_above_Å": 1.4, "widest_opening_with_one_missing_Å": 4.9, "energy_of_adding_the_first_eV": {"r²SCAN+rVV10": -0.77, "rev-vdW-DF2": -0.24, "optB88-vdW": -0.4, "spread": "0.53 eV (69%)"}, "loss_by_H₂O": {"equation": "C₅H₇O₂* + H₂O → Hacac + OH*", "doubts": ["An estimate of a top's vibrations is raised by 0.13 eV at 500 K, which is the median excess of the calculated ones in like losses.", "Some of these results are doubtful; see the notes after them."], "reaction_energy_with_the_by_product_in_the_gas_eV": {"r²SCAN+rVV10": 0.63, "rev-vdW-DF2": 0.44, "optB88-vdW": 0.67, "spread": "0.23 eV (37%)"}, "vibrations": "calculated and estimated", "log10_rate_per_molecule_per_second": {"r²SCAN+rVV10": [-0.1, 1.2, 2.0], "rev-vdW-DF2": [1.9, 2.4, 2.6], "optB88-vdW": [-0.7, 0.8, 1.7], "spread": [2.6, 1.6, 0.9]}, "notes_on_the_results": {"doubts": ["A constrained structure stands in for its transition state, so its rate is rough.", "This is of H₂O's binding. The face has rearranged under the bound molecule, in that 2 of its Cu–O bonds parted. The binding includes that, and no barrier to it was searched for."]}}}, "SiO₂": {"doubts": ["Some of these results are doubtful; see the notes after them."], "molecules_in_the_cell": 1, "molecules_per_nm2": 0.7, "height_Å": 4.3, "bonds_to_the_face": {"O–Si": {"for_each_molecule": 2.0, "mean_Å": 1.82}}, "hydrogen_bonds": {"the face's O–H to its O": {"for_each_molecule": 1.0, "mean_Å": 1.97}}, "share_of_the_face_hidden_from_above": 0.24, "widest_opening_from_above_Å": 8.0, "face's_protons_left_in_the_cell": {"O–H": 7}, "energy_of_adding_the_first_eV": {"r²SCAN+rVV10": -1.19, "rev-vdW-DF2": -1.0, "optB88-vdW": -1.19, "HSE06-D3(BJ)": -1.16, "ωB97M-V": -1.25, "spread": "0.25 eV (21%)"}, "notes_on_the_results": {"doubts": ["By r²SCAN+rVV10 this form wouldn't be taken up in 100 s at 100 Pa and then stay for a second, between 100 and 300 °C, so the layer may not form.", "The layer that we call full hides 24% of the face, not counting the face's own groups, and has an opening 8.0 Å wide. One more molecule can be added, and only our criterion on its energy stops the layer there."]}}}, "precursor_on_a_full_layer": {"Cu(111)": {"cell": "1.48 nm², with 164 atoms in the slab and its layer, 2×2 k-points and a cutoff of 540 eV", "whole_molecule": {"held_by": "no bond or hydrogen bond, going by distances", "shortest_distances_Å": {"its I to an inhibitor's H": 3.18}, "height_of_its_Hf_above_the_undisturbed_layer's_highest_heavy_atom_Å": 3.7, "bader_charge_of_the_bound_molecule_e": -0.02, "binding_energy_eV": {"r²SCAN+rVV10": -0.51, "rev-vdW-DF2": -0.43, "optB88-vdW": -0.64, "spread": "0.21 eV (41%)"}, "vibrations": "estimated", "desorption": {"log10_rate_constant_per_second": {"r²SCAN+rVV10": ["at once", "at once", "at once"], "rev-vdW-DF2": ["at once", "at once", "at once"], "optB88-vdW": [11.5, 12.7, "at once"]}}}, "notes_on_the_results": {"doubts": ["The whole precursor binds more strongly once it has entered between the inhibitors, which is listed as a reaction."]}}, "SiO₂": "It wasn't calculated, since this layer isn't shown to stay at any of these temperatures, by any of the methods."}, "precursor_on_a_layer_with_one_molecule_missing": {"Cu(111)": {"cell": "1.48 nm², with 150 atoms in the slab and its layer, 2×2 k-points and a cutoff of 540 eV", "doubts": ["Some of these results are doubtful; see the notes after them."], "whole_molecule": {"held_by": "bonding of its Hf to an inhibitor's O, bonding of its Hf to the face's Cu and bonding of its I to the face's Cu", "shortest_distances_Å": {"its I to the face's Cu": 2.71, "its Hf to the face's Cu": 2.66, "its Hf to an inhibitor's O": 1.96}, "height_of_its_Hf_above_the_undisturbed_layer's_highest_heavy_atom_Å": -1.2, "bader_charge_of_the_bound_molecule_e": 0.18, "binding_energy_eV": {"r²SCAN+rVV10": -3.62, "rev-vdW-DF2": -3.08, "optB88-vdW": -3.15, "spread": "0.54 eV (15%)"}, "vibrations": "estimated", "desorption": {"log10_prefactor_per_second_at_250_C": 18.2, "log10_rate_constant_per_second": {"r²SCAN+rVV10": [-24.2, -16.1, -10.6], "rev-vdW-DF2": [-17.7, -10.8, -6.2], "optB88-vdW": [-18.6, -11.5, -6.8], "spread": [6.5, 5.3, 4.4]}}}, "reactions": "No further reaction was searched, since in the learned potential the precursor reacts freely with the face itself. The products of scission of its Hf–I bond didn't keep their bonds as DFT relaxed them.", "notes_on_the_results": {"doubts": ["The search moved inhibitors by up to 2.5 Å across the face, and the energies include that. No barrier to those moves was calculated, so the layer may block more than this shows."]}}, "SiO₂": "It wasn't calculated, since this layer isn't shown to stay at any of these temperatures, by any of the methods."}, "comparison": {"about": "These are calculated steps on ideal slabs, and no forecast of whether or where a film grows, even where the methods agree. A rule that we built on such steps called 22 of 50 published cases of selective deposition rightly (44%), where always saying “no selectivity” gets 25. What follows comes from the same states as the rates above. The precursor's uptake is how often an empty site gains it for at least a second. Where the bound molecule stays that long, every collision is assumed to count, less any that a calculated saddle before that state turns back. Otherwise it's the collisions times the chance of its likeliest reaction that leaves its central atom there. It has a range where a product can fall back or carry that atom off, or where the whole molecule, if it ignored its neighbours, would fill most sites but leaves within a second, as the further step that uses that state up takes a second or no time. Where r²SCAN+rVV10 has a by-product leave within that second, its calculated exit is the further step, and gives no range. By our own criterion the inhibitor stays where a lone molecule takes the layer's form within 100 s at 100 Pa, and then can't return to the gas within a second. A form that loses an H to a metal, or an acidic one to a bare metallic nitride's N or a metal's adsorbed O (whose hop to the metal is assumed), stays instead unless it's over 0.2 eV uphill in free energy, with that H adsorbed or gone as H₂ at 0.1 Pa, and always where we lack the H's energy. The layer is then taken to be complete, unless heat removes one of its molecules, or takes one over the top of a scission on a metal (other than a β hydrogen's), within a second, which may only thin it, and the precursor then has no rate. Nor has it where a form that wouldn't last crosses such a top, or loses one of two fragments other than H, sooner than it returns to the gas. Otherwise, where no form stays the surface is taken to be clean, though a few molecules may still break there, and where only another form does, whose layer wasn't calculated, the precursor has no rate. A layer is full by our own cut-off on what a further molecule gains, and a missing molecule's site is as it was before the inhibitor came. Further bonds, cross-links and reactions of a molecule's leftover ligands are left out, and only a few sorts of loss were searched. A form that has given off a by-product is assumed not to return, though on a hydroxylated oxide it might, by taking a neighbouring OH's proton.", "the_inhibitor's_fate": {"Cu(111)": {"note": "These leave out its decomposition, which has no calculated rate.", "r²SCAN+rVV10": ["stays unless it decomposes", "stays unless it decomposes", "stays unless it decomposes"], "rev-vdW-DF2": ["doesn't stay", "doesn't stay", "doesn't stay"], "optB88-vdW": ["reacts too slowly to stay", "stays only if its by-product can't return", "doesn't stay"]}, "SiO₂": {"r²SCAN+rVV10": ["reacts too slowly to stay", "doesn't stay", "doesn't stay"], "rev-vdW-DF2": ["reacts too slowly to stay", "doesn't stay", "doesn't stay"], "optB88-vdW": ["reacts too slowly to stay", "doesn't stay", "doesn't stay"], "HSE06-D3(BJ)": ["reacts too slowly to stay", "doesn't stay", "doesn't stay"], "ωB97M-V": ["reacts too slowly to stay", "reacts too slowly to stay", "doesn't stay"]}}, "log10_of_the_precursor's_uptake_on_Cu(111)_over_that_on_SiO₂": {"without the inhibitor": {"r²SCAN+rVV10": [0.0, 0.0, 0.0], "rev-vdW-DF2": [0.0, 0.0, -0.8], "optB88-vdW": [0.0, 0.0, -0.8], "spread": [0.0, 0.0, 0.8]}}, "at_250_C": {"the inhibitor": "By r²SCAN+rVV10, on Cu(111) the inhibitor stays unless it decomposes, and on SiO₂ it doesn't stay. On Cu(111) the layer's form lasts only if the H that it loses is carried off. On Cu(111) H₂O removes a better-held molecule of the layer in very roughly 10^-1 s (C₅H₇O₂* + H₂O → Hacac + OH*, +0.6 eV). What that leaves can differ from the calculated gap. On Cu(111) no rate is given for the layer's loss by heat. On SiO₂ the inhibitor would react in about 10^3.6 s, so a longer dose or a slightly lower barrier would leave some of it. By rev-vdW-DF2, on Cu(111) it doesn't stay.", "without the inhibitor": "By r²SCAN+rVV10, on Cu(111) the precursor binds by 2.8 eV and stays, and is assumed to be taken up at every collision, which is an upper limit, as any barrier on its way in is left out. On SiO₂ the precursor is taken up by reacting (O–H* + HfI₄ → O–HfI₃* + HI), at about 10^4 s⁻¹. Its calculated uptake is within tenfold on the two by all 3 methods. It's over 1 s⁻¹ on both by all 3 methods."}}, "run_times": {"about": "Measured hours of all the calculations that this pair draws on, most of which other records share. A card is a GPU.", "programs": ["dft", "dft", "PET-MAD-S 1.6.0", "dft-python", "simple-dftd3 1.7"], "r²SCAN+rVV10": {"core_hours": 1065.77}, "rev-vdW-DF2": {"core_hours": 144.77}, "optB88-vdW": {"core_hours": 123.97}, "HSE06-D3(BJ)": {"core_hours": 0.98, "card_hours": 0.09}, "ωB97M-V": {"core_hours": 7.06, "card_hours": 0.18}, "searches, and other runs": {"core_hours": 489.47, "card_hours": 0.21}}}